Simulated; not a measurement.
{"material": "amorphous SiO₂/largely crystalline HfO₂ with an oxide layer of 50% Gd and 50% La", "family": "dipole layers between amorphous silica and largely crystalline hafnia", "design": {"dopant": "La", "codopant": "Gd", "share": 50}, "added_cations_1e14_per_cm2": {"Gd": 3.63, "La": 3.63}, "method": "Learned potentials made this structure. NEP89 quenched the two films, and PET-MAD relaxed them, and then, with every mass set to 25 u, melted the middle of the stack at 5000 K, held it at 3200 K for 4.5 ps, cooled it to 1400 K in 9 ps and then to 100 K, and relaxed it. r²SCAN in VASP at 420 eV (PAW, Γ point, dipole correction) then relaxed it for up to 12 steps, towards 0.12 eV/Å. Atoms tagged 0 stayed where the potentials put them, and those tagged 2 moved as one body. A threshold shift is the vacuum step of a blank, which is the same stack with a layer of HfO₂, less this stack's. The learned potential is poor for open 4f shells, so it melted Y in place of Gd, and only the DFT relaxation tells the two apart. There Gd is trivalent, with its 4f electrons held in the core, so their levels are left out of the gap. Our DFT code has no PAW file of Eu, Gd or Yb with 4f in the core, so VASP calculated these cells. The undoped ones are our DFT code's.", "check_against_measurements": "This method missed its check: for six elements, differences between mean shifts were 0.32 V off, where 0.25 was allowed and predicting no change gives 0.44. That supports a large change's direction, and not its size. The other quantities are unchecked. Measured with Gd alone, in other stacks: about −0.35 V from a cap of unknown dose, though +0.11 V without the gate's silicon overlayer (Caraveo-Frescas et al., Applied Physics Letters, 2012).", "limits": "There is no silicon channel, gate metal or fixed charge, and the layer was put at the interface by hand. The potentials have no explicit long-range electrostatics. PET-MAD's energies favour large dipoles more than r²SCAN's do, so it probably exaggerates differences between layers. The slab's free faces can set its gap. The melt's height is fixed by an assumed volume for each oxide, which the added thickness mostly repeats.", "note": "This is one small glass. Its step scatters from glass to glass by 0.6 to 1.2 V, depending on the layer, so only the mean of many is a prediction. A state's shares are of its weight inside VASP's PAW spheres, and another division would give other shares.", "zero_of_the_shifts": "The blank only adds HfO₂ to HfO₂, which should shift nothing, yet its vacuum step lies 0.26 ± 0.05 V from that of the stack with no layer, for an unknown cause. So the zero of these shifts is unsure by about that much, and those from the blank were mostly more negative than the measured ones.", "threshold_shift_of_all_cells_V": {"mean": -0.617, "standard_error": 0.077, "cells": 128, "mean_from_the_stack_with_no_layer": -0.352}, "r2SCAN": {"vacuum_step_hafnia_less_silica_eV": -1.066, "slab_gap_eV": 4.256, "highest_filled_state_shares": {"O": 0.92, "Si": 0.0, "Hf": 0.06, "La": 0.02, "Gd": 0.0}, "lowest_empty_state_shares": {"O": 0.12, "Si": 0.0, "Hf": 0.47, "La": 0.36, "Gd": 0.04}, "threshold_shift_V": -0.427, "largest_force_left_eV_per_angstrom": 0.279, "dopants": {"Gd": {"effective_coordination_number": 4.8, "oxygen_bond_angstrom": 2.269, "share_of_its_oxygens_on_Si": 0.35, "share_of_its_oxygens_on_Hf": 0.59}, "La": {"effective_coordination_number": 6.21, "oxygen_bond_angstrom": 2.484, "share_of_its_oxygens_on_Si": 0.28, "share_of_its_oxygens_on_Hf": 0.72}}, "Si_O_Si_bridges": 43, "oxygens_on_one_Si": 10, "O_O_bonds": 0}, "HSE06_on_that_structure": {"slab_gap_eV": 5.325}, "structure_from_the_learned_potentials": {"cell_angstrom": [10.5, 10.5, 29.0], "elements": "O Si Si O O Si Si O O Si O O Si O O O O O Si O O O O O O O O O Si O O Si O O O Si Si O O O Si O O O Si O O Si O O Si Si Si O Si O O O O Si O O Si Si Si O Si Si O O O O Hf Hf O Hf Hf O O O Hf Hf O O O O O O O O O O Hf O O O Hf Hf Hf O O O O O O Hf O Hf O O O O O O O O O Hf Hf Hf O O O Hf O O O Hf O O Hf Hf Hf O O Hf O O Hf O O Hf O Hf La O Gd Gd O La O La Gd O O O La O O O O O Gd O", "tags": "10001011111010010011000010101010111011110000100001011100011010100010011012111211221212221212222112122111222112121122222121111112121121222211112211111111111111111111", "positions_angstrom": [[10.356, 0.024, 9.866], [2.773, 7.508, 5.922], [5.548, 6.995, 6.726], [3.584, 1.217, 7.667], [1.274, 2.08, 9.273], [3.217, 6.475, 8.432], [10.393, 6.544, 10.007], [5.343, 3.746, 12.363], [2.886, 0.15, 9.964], [3.478, 9.955, 11.312], [4.915, 5.017, 10.191], [2.497, 7.604, 7.521], [4.965, 5.266, 11.805], [8.548, 8.969, 5.764], [0.393, 4.509, 6.5], [7.91, 1.152, 16.945], [6.854, 7.806, 7.238], [10.115, 5.268, 8.863], [2.846, 1.544, 9.118], [3.178, 6.906, 9.929], [9.142, 8.653, 8.334], [6.147, 5.694, 5.964], [2.276, 0.732, 5.534], [8.913, 0.657, 7.301], [7.949, 3.468, 12.371], [10.33, 0.14, 5.157], [5.065, 9.749, 11.025], [8.212, 4.478, 7.208], [10.298, 1.67, 9.968], [4.796, 1.503, 5.384], [6.467, 2.995, 10.085], [2.027, 4.667, 6.454], [1.694, 7.126, 14.373], [6.454, 1.299, 12.036], [3.864, 2.719, 9.632], [0.05, 9.358, 8.755], [5.164, 3.66, 9.35], [0.577, 10.07, 15.181], [7.537, 9.468, 11.88], [3.101, 0.245, 12.632], [6.69, 4.342, 6.665], [7.545, 0.778, 5.041], [4.416, 7.71, 5.77], [2.776, 3.269, 6.044], [6.568, 10.409, 11.07], [5.593, 3.934, 7.807], [2.401, 5.958, 5.486], [9.656, 5.201, 7.316], [9.346, 6.672, 6.705], [3.85, 9.225, 15.183], [8.824, 0.057, 5.769], [9.493, 2.997, 12.862], [0.488, 9.129, 16.508], [0.608, 7.956, 9.463], [1.202, 10.078, 5.862], [2.55, 5.073, 7.942], [4.798, 6.534, 8.086], [3.048, 7.01, 19.803], [6.092, 6.249, 12.328], [6.364, 1.635, 5.798], [9.037, 6.766, 10.799], [6.475, 1.238, 7.38], [6.577, 2.896, 11.704], [3.366, 1.736, 6.151], [7.773, 1.135, 8.363], [0.888, 9.844, 7.452], [2.527, 6.829, 11.363], [8.456, 7.984, 7.03], [6.737, 3.186, 5.553], [9.168, 2.087, 14.194], [7.12, 0.251, 9.58], [1.851, 8.677, 5.268], [4.58, 2.867, 19.927], [4.586, 2.011, 23.534], [9.996, 7.854, 16.258], [8.218, 2.927, 19.851], [9.822, 5.402, 18.297], [2.835, 0.863, 23.958], [5.184, 1.008, 16.705], [2.465, 1.484, 16.416], [2.833, 9.928, 22.43], [6.339, 9.927, 22.429], [7.797, 6.238, 17.398], [4.586, 3.264, 21.952], [7.34, 9.371, 14.951], [6.338, 8.554, 23.899], [9.836, 8.553, 23.91], [8.097, 8.516, 21.947], [6.385, 9.74, 20.209], [2.834, 6.115, 23.959], [3.101, 5.11, 16.362], [4.586, 0.539, 22.143], [9.834, 4.673, 22.435], [8.086, 5.792, 22.139], [6.337, 0.862, 23.957], [1.078, 6.401, 18.202], [8.08, 8.454, 19.851], [4.586, 7.262, 23.53], [3.468, 10.31, 16.787], [1.078, 8.516, 21.947], [8.088, 3.266, 21.95], [7.584, 9.018, 17.874], [9.914, 4.931, 16.217], [4.697, 3.998, 18.27], [1.085, 0.543, 22.141], [2.833, 4.675, 22.437], [4.585, 5.789, 22.144], [1.175, 2.847, 19.863], [6.326, 4.341, 20.323], [6.338, 3.304, 23.905], [8.785, 6.734, 14.27], [8.088, 0.542, 22.138], [2.02, 8.771, 17.052], [6.374, 7.108, 19.889], [1.085, 3.264, 21.954], [2.832, 8.555, 23.898], [6.336, 6.114, 23.957], [8.088, 2.009, 23.532], [6.336, 4.676, 22.434], [6.305, 5.569, 18.648], [4.587, 8.514, 21.947], [5.881, 3.279, 15.247], [4.655, 6.606, 17.908], [4.53, 8.341, 19.836], [4.73, 9.504, 18.161], [6.226, 6.754, 15.421], [9.631, 9.636, 20.354], [8.088, 7.262, 23.53], [9.828, 4.363, 20.237], [9.832, 3.302, 23.908], [7.883, 7.931, 16.113], [6.478, 0.256, 18.145], [1.082, 7.263, 23.531], [2.919, 1.855, 19.523], [9.833, 6.11, 23.959], [9.836, 9.924, 22.432], [9.836, 0.858, 23.959], [1.084, 5.79, 22.143], [2.81, 5.48, 18.47], [10.228, 4.362, 13.411], [2.988, 9.608, 20.339], [0.091, 5.955, 14.664], [2.836, 3.304, 23.91], [1.085, 2.009, 23.536], [6.956, 1.019, 14.748], [6.372, 1.836, 19.467], [4.021, 3.094, 16.331], [4.083, 6.976, 15.77], [9.898, 1.93, 19.312], [10.255, 1.648, 16.733], [1.102, 3.858, 18.202], [7.494, 4.761, 15.252], [7.825, 7.446, 12.361], [10.18, 2.254, 11.526], [2.696, 8.45, 11.769], [3.49, 5.857, 12.273], [1.046, 8.457, 19.55], [10.475, 10.099, 17.695], [2.858, 4.327, 20.259], [1.046, 6.188, 11.189], [8.016, 4.036, 18.268], [8.89, 2.101, 9.217], [2.111, 9.274, 13.871], [9.377, 7.014, 19.43]]}, "structure_after_r2SCAN": {"cell_angstrom": [10.5, 10.5, 29.0], "elements": "O Si Si O O Si Si O O Si O O Si O O O O O Si O O O O O O O O O Si O O Si O O O Si Si O O O Si O O O Si O O Si O O Si Si Si O Si O O O O Si O O Si Si Si O Si Si O O O O Hf Hf O Hf Hf O O O Hf Hf O O O O O O O O O O Hf O O O Hf Hf Hf O O O O O O Hf O Hf O O O O O O O O O Hf Hf Hf O O O Hf O O O Hf O O Hf Hf Hf O O Hf O O Hf O O Hf O Hf La O Gd Gd O La O La Gd O O O La O O O O O Gd O", "tags": "10001011111010010011000010101010111011110000100001011100011010100010011012111211221212221212222112122111222112121122222121111112121121222211112211111111111111111111", "positions_angstrom": [[10.348, 0.009, 9.838], [2.773, 7.508, 5.922], [5.548, 6.995, 6.726], [3.584, 1.217, 7.667], [1.283, 2.051, 9.155], [3.217, 6.475, 8.432], [10.382, 6.552, 10.002], [5.532, 3.951, 12.357], [2.857, 0.129, 9.976], [3.504, 9.908, 11.289], [4.814, 4.972, 10.11], [2.497, 7.604, 7.521], [4.987, 5.37, 11.665], [8.548, 8.969, 5.764], [0.393, 4.509, 6.5], [7.973, 0.339, 16.549], [6.854, 7.806, 7.238], [10.115, 5.268, 8.863], [2.851, 1.507, 9.111], [3.124, 6.852, 9.943], [9.142, 8.653, 8.334], [6.147, 5.694, 5.964], [2.276, 0.732, 5.534], [8.913, 0.657, 7.301], [8.059, 3.322, 12.259], [10.33, 0.14, 5.157], [5.077, 9.7, 10.916], [8.212, 4.478, 7.208], [10.325, 1.638, 9.847], [4.796, 1.503, 5.384], [6.488, 3.032, 10.049], [2.027, 4.667, 6.454], [1.73, 6.839, 13.996], [6.295, 1.341, 11.935], [3.888, 2.642, 9.652], [0.05, 9.358, 8.755], [5.147, 3.619, 9.324], [0.229, 9.496, 14.853], [7.49, 9.644, 12.014], [3.24, 0.202, 12.639], [6.69, 4.342, 6.665], [7.545, 0.778, 5.041], [4.416, 7.71, 5.77], [2.776, 3.269, 6.044], [6.524, 10.442, 11.03], [5.593, 3.934, 7.807], [2.401, 5.958, 5.486], [9.656, 5.201, 7.316], [9.346, 6.672, 6.705], [4.079, 8.656, 14.994], [8.824, 0.057, 5.769], [9.585, 2.755, 12.707], [0.424, 8.525, 16.154], [0.617, 7.96, 9.456], [1.202, 10.078, 5.862], [2.55, 5.073, 7.942], [4.798, 6.534, 8.086], [3.163, 6.116, 19.337], [5.979, 6.557, 11.952], [6.364, 1.635, 5.798], [9.026, 6.832, 10.768], [6.475, 1.238, 7.38], [6.6, 2.918, 11.665], [3.366, 1.736, 6.151], [7.773, 1.135, 8.363], [0.888, 9.844, 7.452], [2.491, 6.796, 11.405], [8.456, 7.984, 7.03], [6.737, 3.186, 5.553], [9.162, 1.802, 13.983], [7.153, 0.231, 9.568], [1.851, 8.677, 5.268], [4.703, 2.027, 19.382], [4.71, 1.109, 23.02], [10.056, 7.156, 15.97], [8.342, 2.104, 19.361], [9.95, 4.579, 17.861], [2.959, -0.039, 23.444], [5.204, 0.374, 16.57], [2.547, 0.559, 15.704], [2.957, 9.027, 21.916], [6.462, 9.025, 21.915], [7.85, 5.442, 17.005], [4.71, 2.362, 21.438], [7.443, 8.569, 14.52], [6.462, 7.652, 23.385], [9.96, 7.651, 23.396], [8.221, 7.614, 21.433], [6.52, 8.882, 19.757], [2.958, 5.213, 23.445], [3.185, 4.386, 15.85], [4.71, -0.362, 21.629], [9.957, 3.772, 21.921], [8.209, 4.89, 21.625], [6.461, -0.04, 23.443], [1.22, 5.561, 17.704], [8.203, 7.585, 19.378], [4.709, 6.36, 23.017], [3.589, 9.607, 16.637], [1.202, 7.614, 21.433], [8.212, 2.364, 21.436], [7.738, 8.239, 17.464], [10.029, 4.314, 15.828], [4.769, 3.178, 17.742], [1.209, -0.359, 21.628], [2.956, 3.773, 21.923], [4.708, 4.887, 21.63], [1.322, 1.977, 19.367], [6.437, 3.491, 19.795], [6.461, 2.402, 23.391], [8.829, 6.146, 14.013], [8.212, -0.359, 21.624], [2.018, 8.197, 16.5], [6.48, 6.254, 19.424], [1.209, 2.363, 21.441], [2.956, 7.653, 23.384], [6.46, 5.212, 23.443], [8.212, 1.108, 23.018], [6.46, 3.774, 21.92], [6.361, 4.756, 18.167], [4.711, 7.612, 21.433], [6.049, 2.45, 14.8], [4.743, 5.794, 17.46], [4.66, 7.427, 19.346], [4.975, 8.581, 17.702], [6.294, 6.001, 15.012], [9.747, 8.752, 19.877], [8.211, 6.36, 23.016], [9.948, 3.523, 19.761], [9.955, 2.4, 23.394], [7.907, 7.144, 15.745], [6.598, -0.56, 17.782], [1.206, 6.361, 23.017], [3.059, 0.986, 18.886], [9.956, 5.208, 23.445], [9.96, 9.022, 21.918], [9.96, -0.043, 23.446], [1.207, 4.888, 21.629], [2.941, 4.641, 17.962], [10.437, 4.03, 13.185], [3.13, 8.736, 19.789], [0.204, 5.594, 14.434], [2.96, 2.402, 23.396], [1.209, 1.107, 23.023], [7.078, 0.308, 14.339], [6.519, 1.009, 19.087], [4.071, 2.309, 15.691], [4.146, 6.338, 15.238], [10.016, 1.109, 18.911], [10.247, 0.998, 16.366], [1.187, 2.973, 17.7], [7.672, 4.013, 14.903], [7.812, 7.483, 12.409], [10.276, 2.065, 11.413], [2.72, 8.43, 11.741], [3.511, 5.812, 12.272], [1.152, 7.599, 19.048], [10.562, 9.443, 17.41], [2.973, 3.419, 19.747], [1.015, 6.156, 11.179], [8.226, 3.155, 17.72], [8.898, 2.114, 9.17], [2.222, 9.19, 13.898], [9.518, 6.177, 18.966]]}, "run_times": ["melt and quench of 2 cells with the learned potential PET-MAD, 64 runs (164 atoms): 2,233 to 5,214 s each on 4 vCPUs (AMD EPYC, Intel Xeon).", "r²SCAN relaxation in VASP, 128 runs (164 atoms): 1,324 to 6,794 s each on 16 vCPUs (AMD EPYC, Intel Xeon).", "HSE06 single point in VASP, 4 runs (164 atoms): 1,535 to 2,508 s each on 16 vCPUs (AMD EPYC)."]}